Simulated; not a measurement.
{"formula": "Fe2Sc3B2N3", "space_group": "I4/mmm", "property": "magnetocrystalline anisotropy and orbital moments", "method": {"name": "r²SCAN with spin–orbit coupling, in the projected form, by second variation, summed by tetrahedra", "program": "dft", "known_error": "On 20 ferromagnetic metals in our tests, given their measured structures and orders, it had the measured easy direction for 16 and the anisotropy constant within a factor of two for 10, but another order can reverse its sign. r²SCAN has no unique form for spins that can tilt. On 60 random magnets with small cells, in the DFT code but with smearing, older PAW data and coarser k-meshes, the spin–orbit part in its multicollinear form, which we trust less, differed from the projected form's by a median of 21%, and had the other sign for 6. In the projected form, second variation came within 10% of self-consistent runs for 56 of the 58 of those that had both."}, "notes": ["These values belong to the calculated collinear order, which may well not be the real one, and another order would have others.", "The anisotropy is for 0 K, and includes the dipolar energy. We haven't tested the orbital moments against measurements.", "An element's sites are numbered as they come in the structure.", "The remaining notes are on the crystal's structure and ground state.", "r²SCAN can give a metal moments that are too large, or that the real one lacks, and can choose the wrong order."], "caution": "Some of these results are doubtful; see the notes after them.", "structure": {"cell": {"a": 3.254, "c": 19.663}, "sites": [["Fe", "4d", 0, 0.5, 0.25], ["Sc", "2a", 0, 0, 0], ["Sc", "4e", 0, 0, 0.3844], ["B", "4e", 0, 0, 0.1827], ["N", "2b", 0, 0, 0.5], ["N", "4e", 0, 0, 0.1085]], "relaxed_in": "r²SCAN", "starting_structure": "a calculated one from the Alexandria database"}, "values": {"anisotropy_constant_MJ_per_m3": 0.0088, "anisotropy_energy_meV_per_magnetic_atom": 0.0029, "easy_axis": "c", "direction_is_clear_of_the_k_point_error": false, "spin_magnetisation_T": 0.31, "orbital_moments_μB": {"spins along c": {"Fe": 0.036}, "spins along a": {"Fe": 0.022}}}, "ground_state": {"method": "r²SCAN", "program": "dft", "energy_above_hull_meV_per_atom": 111, "magnetic_order": "ferromagnetic", "kind_of_order_is_decided_in_this_method": false}, "notes_on_the_results": {"notes": ["Spin–orbit coupling is added to the collinear state by second variation. In r²SCAN the spin moments within atomic spheres are Fe 1.66, Sc2 −0.04, B −0.05 μB.", "The easy axis comes out as c. Spins at right angles to it, along a, cost 0.0029 meV per magnetic atom more, so K = 0.0088 MJ/m³, to within about 0.0170 from the k-points and how they are summed. K is too near its error, so which direction is easier isn't settled.", "In meV per magnetic atom, the energy along a less that along c is made of +0.070 from spin–orbit coupling in second variation with smearing, +0.005 from removing the smearing and −0.072 from the dipolar fields between the atoms (without a sample's shape). Half the change in each element's spin–orbit energy is Fe +0.068, Sc +0.002, B +0.000, N +0.001. That splits what two elements cause together equally between them, and would add up to the first part if second order were exact.", "Orbital moments are means over a site's atoms, projected on orthogonalised (Löwdin) atomic orbitals, in second variation, and positive where parallel to the atom's spin.", "The anisotropy field 2|K|/M would be 0.071 T and the hardness 0.34, but no field, magnetic hardness or energy product is given as a value, since K's sign isn't settled.", "The dipolar part is summed over the spin density of the run without spin–orbit coupling. It leaves out each atom's field on itself, taking an atom to be all the points that lie nearest to it. With touching spheres as the atoms, it would be −0.073 meV per magnetic atom, in place of −0.072.", "In its projected form, r²SCAN sees the spin density only along the direction that is being tested, so a tilt of the spins away from that direction has no exchange field.", "The finest k-mesh has 3,136 points. The directions' energies are summed on it by tetrahedra, which have no smearing but converge more slowly with the k-mesh. The density, the spin and orbital moments and the elements' shares have a Gaussian smearing of 0.1 eV. The PAW data and the cutoff, of 561 eV, are the defaults of the DFT code.", "The remaining notes are on the crystal's structure and ground state.", "The magnetic order is undecided, since the lowest states are too close to rank with confidence."]}, "run_times": {"this_property": ["r²SCAN single point (10 atoms, 392 k-points, spin-polarised): 17 s on 4 vCPUs (Intel Xeon).", "NumPy and SciPy, dipolar sum over the spin density: 5 s on 4 vCPUs (Intel Xeon).", "r²SCAN single point with force-theorem magnetic anisotropy, continued from the converged state, 2 runs (10 atoms, 392 k-points, spin-polarised): 36 s and 1.8 min (3,136-point k-mesh for the non-self-consistent bands) on 4 vCPUs (Intel Xeon).", "Together these used 11 vCPU-minutes."]}}